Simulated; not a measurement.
{"formula": "BaIrSn", "space_group": "C2/m", "property": "orbital make-up of the electronic states", "method": {"name": "r²SCAN, with Löwdin's projections of the states", "program": "our DFT code", "known_error": "In our tests on 61 crystals, our DFT code and VASP agreed within 0.05 eV on a centre and 1 point on a share nine times in ten, but another choice of orbitals often changes a share by 10 to 60% of itself, and typically moves a centre by 0.1 eV, or by 0.3 for an early metal's d and 0.7 for a metal's p."}, "notes": ["Our DFT code projects the states on free atoms' orbitals, made orthogonal by Löwdin's method, and our own script averages over energy, so counts and shares are approximate.", "A shell's centre is the mean energy of the middle 80% of its filled states, over all its element's atoms, and its marks are the means around their 10% and 90% points. Its count includes its share of the bonds, so a formally empty shell has one too.", "Energies are from the Fermi level, and states are counted down to −12 eV, or −17 for Ba 5p, Sn 5s and Sn 5p. A shell may have gaps between its marks, so its centre is a mean and needn't be a level. Weight in a distant band can pull a mark far out, and the centre too.", "Densities of states are of both spins, and are converged to about 5%, except beside narrow peaks and in dips. Those at the Fermi level are averaged over about 0.1 eV, so beside a steep edge they take in its tail.", "The rest of the states lies in shells that aren't named, such as most elements' outer s, or in no orbital, as between the atoms. Most metals' empty p shells aren't projected on, so their neighbours' counts and shares take in part of that weight.", "The empty d shell of Ba is projected on for the shares, and not for the counts.", "The d shell of Ba is wide enough to take in part of the neighbours' states, so its weight at the Fermi level can be too high.", "These states are calculated without spin–orbit coupling, which would split Ba 5p, Ir 5d and Sn 5p."], "structure": {"cell": {"a": 12.677, "b": 4.599, "c": 6.009, "beta": 99.96}, "sites": [["Ba", "4i", 0.12, 0, 0.3349], ["Ir", "4i", 0.207, 0, 0.9008], ["Sn", "4i", 0.4011, 0, 0.1626]], "relaxed_in": "r²SCAN", "starting_structure": "a calculated one from the Alexandria database"}, "values": {"filled_shells": {"Ba 5p": {"electrons_per_atom": 6.0, "centre_eV": -13.71, "lower_mark_eV": -14.0, "upper_mark_eV": -13.3}, "Ir 5d": {"electrons_per_atom": 8.3, "centre_eV": -2.31, "lower_mark_eV": -4.2, "upper_mark_eV": -0.8}, "Sn 5s": {"electrons_per_atom": 1.6, "centre_eV": -7.4, "lower_mark_eV": -8.7, "upper_mark_eV": -3.1}, "Sn 5p": {"electrons_per_atom": 3.2, "centre_eV": -2.46, "lower_mark_eV": -5.3, "upper_mark_eV": -0.6}}, "states_at_the_fermi_level_per_eV_per_atom": 0.41, "mean_states_per_eV_per_atom_in_ranges_from_the_fermi_level": {"−1.5 to 0 eV": 0.75, "−0.3 to 0 eV": 0.41, "0 to 0.3 eV": 0.42, "0 to 1.5 eV": 0.49}, "shares_at_the_fermi_level_percent": {"Ir 5d": 48, "Sn 5p": 27, "Ba 5d": 17, "Sn 5s": 1, "the rest": 7}, "states_at_the_fermi_level_per_eV_per_atom_of_its_element": {"Ba 5d": 0.21, "Ir 5d": 0.59, "Sn 5s": 0.014, "Sn 5p": 0.33}}, "ground_state": {"method": "r²SCAN", "program": "our DFT code", "energy_above_hull_meV_per_atom": 21, "magnetic_order": "none"}, "notes_on_the_results": {"notes": ["Within 1.5 eV of the Fermi level the density of states, per eV and atom and averaged over about 0.1 eV, is highest (1.32) at the lower end of that range. Within 1.5 eV of the Fermi level it is lowest (0.36) at +0.70 eV."]}, "run_times": {"this_property": ["Our DFT code, r²SCAN single point with density of states, 2 runs (6 atoms, 384 k-points, 2,475-point k-mesh for the density of states): 26 to 38 s each on 16 vCPUs (AMD EPYC).", "Of these, the runs added for the analysis of the shells (methods run: r²SCAN) used 10 vCPU-minutes.", "Of these, the runs added for the analysis of the Fermi level (methods run: r²SCAN) used 6.9 vCPU-minutes.", "A calculation may also rest on runs that weren't added for it."]}}